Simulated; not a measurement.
{"formula": "NbON", "space_group": "P2_1/c", "property": "point defect", "of": {"defect": "S on N's site"}, "method": {"name": "r²SCAN supercell at one k-point, searched from several starting structures in PBEsol, relaxed in VASP, given its energies by single points in our DFT code, corrected for its size, and set against HSE06's band edges", "program": "VASP 6.6.1 for the supercells' structures, with our DFT code for their energies, our DFT code for the band edges and the permittivity, and pydefect 0.10.1 for the correction", "known_error": "Twenty donors' levels were 0.15 eV from measured ones on average, but the seven deeper than 0.1 eV were 0.4 off and the worst 1.4; formation energies were 0.5 eV off for Schottky and Frenkel pairs, nearly all in halides, and a like calculation of neutral oxygen vacancies was 0.8 eV off. All those tests but the oxygen vacancies' had VASP's energies for the supercells, and not our DFT code's. The cells weren't relaxed again in our DFT code, which would usually change the energies only slightly."}, "notes": ["Charges from +1 to −1 were calculated, in a supercell of 96 atoms whose images lie 10.4 Å apart. There, at one mean-value k-point, away from Γ, VASP relaxed ten defect structures with PBEsol, and then, with r²SCAN, the best at each charge that the defect held. A relaxation stops, often at its first step in the second functional, once it is predicted to gain under 4 meV more in the first or 8 meV in the second, and that gain is counted. One that runs out of steps may have up to 50 meV left. The size correction (after Kumagai and Oba) uses a static permittivity of 22 to 40 by axis.", "Only the nearest neighbours are listed, so longer bonds may be left out. In such a compound of Nb, HSE06's gap may be too wide as well as too narrow, and the levels' depths err with it. The edges' error also passes into the formation energies of charged states, and of those with a shallow or localised carrier.", "The remaining notes are on the crystal's structure and ground state.", "The gap in r²SCAN is typically 20 to 30% too narrow, by our tests."], "caution": "Some of these results are doubtful; see the notes after them.", "structure": {"cell": {"a": 4.982, "b": 5.04, "c": 5.197, "beta": 99.72}, "sites": [["Nb", "4e", 0.2074, 0.0483, 0.2804], ["O", "4e", 0.4394, 0.1782, 0.6503], ["N", "4e", 0.0547, 0.7451, 0.5253]], "relaxed_in": "r²SCAN", "starting_structure": "a measured one from the Crystallography Open Database"}, "values": {"host_band_gap_eV": 2.76, "stable_charges": [1, 0], "further_charges_may_be_stable": true, "transition_levels": [{"charges": "+1/0", "above_valence_band_eV": null, "below_conduction_band_eV": null}], "formation_energy_with_fermi_level_at_valence_band_top_eV": {"+1": 0.64, "0": null}, "formation_energy_with_fermi_level_in_mid_gap_eV": 2.02, "growth_for_these_energies": {"chemical_potentials_from_elements_at_0_K_eV": {"S": -0.99, "N": -0.8}, "in_equilibrium_with": ["solid Nb₅N₆ from the Materials Project", "solid Nb₁₂O₂₉ from the Materials Project", "solid Nb₂S₃ from our own calculations"]}, "unpaired_electrons": {"+1": 0, "0": 1}}, "ground_state": {"method": "r²SCAN", "program": "our DFT code", "energy_above_hull_meV_per_atom": 0, "magnetic_order": "none"}, "notes_on_the_results": {"notes": ["Aligned by the mean electrostatic potential, HSE06's valence-band top lies 0.52 eV below r²SCAN's, and its conduction-band bottom 0.29 eV above r²SCAN's, whose gap is 1.95 eV with the supercell's settings. Unless it is said below, a deep level stays put while those edges move, so its depth changes by that edge's shift.", "The formation energies and levels are from single points in our DFT code with r²SCAN, at the same k-point, on the structures that VASP relaxed: the perfect cell's and the defect's at a charge of +1, and also as the trapped electron distorts it. The elements' energies are our DFT code's too, as the chemical potentials are. The structures, the spins and the orbitals that decide which states count are VASP's. So are r²SCAN's own gap and band edges above.", "It isn't known whether the defect can turn negative.", "At a charge of +1, it has 4 Nb at 2.29 to 2.39 Å, 4 N at 2.60 to 2.68 Å and 4 O at 2.64 to 2.78 Å, where N had 4 Nb at 2.04 to 2.20 Å, 4 O at 2.51 to 2.91 Å and 4 N at 2.53 to 2.63 Å, and lies 0.3 Å off the site. At a charge of 0 the defect has the localised electron. 24% of its orbital is on one Nb, with 24% in all on two more Nb nearby. The first Nb's 3 bonds to O, of 1.94 to 2.14 Å, change by between −0.01 and +0.07 Å, its 3 bonds to N, of 2.02 to 2.24 Å, change by between −0.02 and +0.03 Å, and its bond to S, of 2.29 Å, shortens by 0.02 Å.", "By these energies the crystal can't form from N₂ and O₂ at 1000 K and 1 bar (−1.03 eV for N and −1.10 eV for O), so the growth that needs the least of those gases is taken, whether or not it is the best.", "At a charge of −1 the extra electrons spread widely from each of the search's usual starting structures that settled in PBEsol, whose conduction band lies too low. So four distorted starting structures were relaxed again at a k-point where that band lies 0.21 eV higher. None gave a settled structure with those electrons localised in the gap. A DX centre isn't ruled out.", "These further numbers aren't settled. The distortion that traps the electron costs 0.41 eV, so that its light would peak at 2.33 eV.", "At a charge of 0 the electron is loosely trapped. In our tests such ones came out up to 1.1 eV deeper than in HSE06, so that charge's energy and levels aren't settled.", "These numbers aren't settled, and are only for information. With the Fermi level at the valence-band top, the formation energy came out at 3.38 eV at a charge of 0. A localised carrier's energy is from an orbital of the distorted cell without it, and moves with its band edge from r²SCAN to HSE06. Counted from the valence-band top, the runs put the level (+1/0) at 2.74 eV."]}, "run_times": {"this_property": ["Our DFT code, r²SCAN single point, 4 runs: from 10 s (12 atoms, 80 k-points) to 85 s (96 atoms, 1 k-point, charged cell) on 4 vCPUs (Intel Xeon), summing to 4.1 min.", "Our DFT code, HSE06 single point with band energies (12 atoms, 80 k-points, bands at 5 k-points): 65 s on 16 vCPUs (AMD EPYC).", "Our DFT code, r²SCAN single point with band energies, 2 runs (12 atoms, 160 k-points): 11 s (bands at 4 k-points) and 14 s (bands at 18 k-points) on 4 vCPUs.", "Our DFT code, r²SCAN DFPT Γ-point phonons, permittivity and Born charges with their ground state (12 atoms, 120 k-points, further k-points of its own for the field's response): 26 s on 16 vCPUs (AMD EPYC).", "pydefect, finite-size charge corrections, 16 runs: 2 to 5 s each on 4 vCPUs (AMD EPYC), summing to 45 s.", "Its runs, timed or not, include those on the perfect crystal, and any on an element, but not those behind its hull of competing phases."]}}